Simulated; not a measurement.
{"property": "hyperfine couplings of a paramagnetic defect, as ESR and ENDOR would see them", "host": "monoclinic ZrO₂", "formula": "ZrO2", "defect": "vanadium (V, which isn't a vacancy) on a site of Zr", "symbol": "V_Zr", "charge": 2, "spin_S": "1/2", "method": "Every coupling is calculated by DFT, and not measured, in the plane-wave PAW program VASP 6.6.1 (a patched build), with the tensors as in Szász, Hornos, Marsman and Gali (Phys. Rev. B 88, 075202). Each is under its method's name: the screened hybrid HSE06; DD-PBE0, an unscreened hybrid with a share of 1/ε∞ = 0.206 of exact exchange (with ε∞ from r²SCAN in our DFT code); the meta-GGA r²SCAN; or the GGA PBEsol. With less exact exchange a trapped carrier tends to spread further. The cell has 144 sites, on r²SCAN's lattice from our DFT code, with the Γ point alone, a cutoff of 400 eV and the PAW files O, V_pv and Zr_sv_GW. The starting structure and the spin came from an earlier search over sites, shapes and spins, in r²SCAN and HSE06 in our DFT code. HSE06 relaxed it at that spin, aiming at forces under 0.05 eV/Å. Each method was then made self-consistent at that one structure and spin, from HSE06's orbitals. The contact term includes VASP's perturbative term for the core's polarisation at O and V, which VASP finds with a GGA's potential in every method. It leaves out the frozen core's polarisation at Zr. The calculation is scalar-relativistic, with no spin–orbit coupling, and so has no g shift and no orbital term. It has no vibrations either. Nuclear spins, moments and abundances are from EasySpin's table, after Stone (IAEA INDC(NDS)-0658 and 0650). For V the quadrupole moment is from Stone's later table (INDC(NDS)-0833).", "lab_check": "For transition-metal guests' own nuclei, the method missed its check against 28 measured couplings: HSE06's median error in a coupling's size was 39%, with 8 within 30%. DD-PBE0's was 39%, r²SCAN's 51% and PBEsol's 48%. Even the 16 d³ and d⁵ ions of V to Fe, which have little orbital moment, were all too small in size in HSE06, by 30 to 57%. The 5 d⁷ and d⁸ ions of Co, Ni and Cu, whose orbital term is left out, were all too large, by 15 to 216%. For nuclei other than transition-metal guests' own, the method passed its check against 73 measured couplings of 45 centres: HSE06's median error in a coupling's size was 7%, with 65 within 30%. DD-PBE0's was 7%, r²SCAN's 10% and PBEsol's 19%. HSE06's median error in 16 measured quadrupole couplings' sizes was 8%, and 58 of 71 centres had the point group of their source's model. Signs weren't checked, and many of the measured values were read from abstracts or from others' tables. Another 8 measured centres have no finished calculation.", "known_error": "In tests in HSE06 on a few centres, the largest coupling of the atom with the most spin changed by up to 7% in a cell twice as large (5 centres, in SiC, AlN, Si₃N₄ and HfO₂), by up to 3% with a higher cutoff and finer grids (9 centres), and by under 1% when relaxed further (10). In the first two of those tests, weaker couplings changed by up to 11% and 6%. All of those were at the Γ point. For five more centres in smaller cells of InGaZnO₄, In₂O₃ and ZnO, three of them at a mean-value point, the higher cutoff and finer grids changed none by over 4%. In narrower gaps the spin reaches further, and the errors are larger: for Se⁺ in Si, in PBEsol, 512 sites on a mesh changed the nearest Si's coupling by about 20%, and a weaker one by over a factor of two. Each PAW file was tested on a few small radicals or free ions, against all-electron X2C in PySCF in the same functional, with the coupling's operator by our own code. Each isotope below has VASP's error in a for the worst test with s-like spin, and for the worst with pure p or d spin, whose a comes from polarisation alone, where there was such a test. Those errors are percentages of the all-electron HSE06 value, and a positive one lies on the side away from zero. With p or d spin, much of r²SCAN's and PBEsol's difference from HSE06 in a is this error in the core's treatment, so b and the atoms' spins compare the functionals more fairly. The field gradients weren't tested in that way. Quadrupole couplings of B, Zn, Ga, Ge and In may be somewhat off. Searching 47 defects again, with three times the random moves, found a state that was over 0.1 eV lower at 5 of their 154 stable charges (3%), all in oxides.", "definitions": "Couplings are for H = S·A·I, with the state's whole spin S, and include the sign of the isotope's magnetic moment. The isotropic part a is the contact term. The axial part b is half of the dipolar principal value of largest size, so an axial tensor has a + 2b along its axis and a − b across it. At g = 2, 28.0 MHz splits a line by 1 mT. Vzz is the electric field gradient's principal value of largest size, and η is |Vxx − Vyy|/|Vzz|. In the methods other than HSE06, b and Vzz are from the principal values whose axes lie nearest to HSE06's. An atom's spin is the net spin, in electrons, of all the space that is nearer to it than to any other atom, so a vacancy's is shared among its neighbours. The parts by angular momentum are those within its PAW sphere, which misses much of a diffuse orbital and can take in some of a neighbour's. Places are in Å from the defect's middle. They and the axes are in the Cartesian frame of the primitive cell below. A small v is a vacancy.", "notes": ["The search met a lower state, at this charge or another, in which the host had rearranged further or another defect had formed. That state wasn't taken as a start.", "A small a of Zr is rough, and wasn't used in finding the point group. The couplings were calculated with VASP's fine grid doubled. "], "structure_in_HSE06": {"in_words": "One V lies on a 7-fold site of Zr, with 6 O at 1.71 to 2.35 Å.", "atoms_as_element_x_y_z_spin": ["V 0.00 0.00 0.00 -0.02", "O -0.74 -1.30 0.84 0.02", "O -1.36 1.07 -0.16 0.00", "O 0.90 0.95 1.31 0.12", "O -0.53 -0.61 -1.73 0.00", "O 1.63 -1.07 -0.71 0.02", "O 1.31 1.59 -1.14 0.00", "O 1.57 -1.27 2.02 0.77"]}, "spin_on_all_atoms_by_element": {"HSE06": {"O": 1.05, "V": -0.02, "Zr": -0.03}, "DD-PBE0": {"O": 1.05, "V": -0.02, "Zr": -0.03}, "r²SCAN": {"O": 1.05, "V": -0.02, "Zr": -0.03}, "PBEsol": {"O": 1.03, "V": -0.01, "Zr": -0.03}}, "isotopes": {"⁵¹V": {"I": "7/2", "γ/2π_MHz/T": 11.213, "Q_barn": -0.052, "natural_abundance_percent": 99.75, "tests_on_radicals": {"with pure d spin": {"all_electron_a_in_HSE06_MHz": -278, "VASP's_error_percent": {"HSE06": 1, "PBEsol": 5}}}}, "¹⁷O": {"I": "5/2", "γ/2π_MHz/T": -5.774, "Q_barn": -0.0256, "natural_abundance_percent": 0.038, "tests_on_radicals": {"with s-like spin": {"all_electron_a_in_HSE06_MHz": -275, "VASP's_error_percent": {"HSE06": 3, "r²SCAN": 15, "PBEsol": 6}}, "with pure p spin": {"all_electron_a_in_HSE06_MHz": -58.8, "VASP's_error_percent": {"HSE06": 5, "r²SCAN": 69, "PBEsol": 19}}, "VASP's_error_in_b_in_HSE06_percent": 2}}, "⁹¹Zr": {"I": "5/2", "γ/2π_MHz/T": -3.975, "Q_barn": -0.176, "natural_abundance_percent": 11.22, "tests_on_radicals": {"with pure d spin": {"all_electron_a_in_HSE06_MHz": 241, "VASP's_error_percent": {"HSE06": 16, "r²SCAN": 58}}, "with s-like spin": {"all_electron_a_in_HSE06_MHz": -255, "VASP's_error_percent": {"HSE06": -12, "r²SCAN": -9, "PBEsol": -10}}, "VASP's_error_in_b_in_HSE06_percent": 0}}}, "about_the_shells": "No symmetry was imposed on the runs. The approximate point group has those of the crystal's operations that keep the nearby atoms within 0.07 Å (0.2 Å in a flexible network, if its bonds match), and the main spins and their couplings within 15%, in HSE06 or on a mesh if one was run. Spins and tensors are averaged over it, since the supercell and its k-point often have less symmetry than the defect. Where they split like nuclei by more than that, the group found is too low. A shell is the nuclei of one element that lie about as far from the defect's middle and whose principal values match within about 5% of the largest, by symmetry or by chance. Its values are their mean, and its place, neighbours and axis are those of one of them. Only the defect's own atoms, those with the most spin and the most strongly coupled are given, and none that lies nearly as close to the defect's image in the next cell. The values are for one frozen structure, whose spin can be gathered on fewer atoms than ESR finds. A real centre that hops or tunnels between like distortions shows their average, and one on another of the host's sites may differ.", "approximate_point_group": "C1", "shells": [{"nucleus": "⁵¹V", "count": 1, "role": "the defect's own", "place_Å": "0.00 0.00 0.00", "from_the_nearest_atom_with_the_most_spin_Å": 2.86, "neighbours": "6 O at 1.71 to 2.35 Å", "spin_on_each_atom": {"HSE06": -0.02, "DD-PBE0": -0.018, "r²SCAN": -0.015, "PBEsol": -0.009}, "spin_in_its_sphere_in_HSE06": {"s": -0.001, "p": -0.001, "d": -0.019}, "isotropic_a_MHz": {"HSE06": -3.95, "DD-PBE0": -3.35, "r²SCAN": -3.43, "PBEsol": -0.85}, "core's_part_of_a_in_HSE06_MHz": 5.23, "axial_b_MHz": {"HSE06": 0.94, "DD-PBE0": 0.99, "r²SCAN": 1.02, "PBEsol": 1.29}, "principal_values_in_HSE06_MHz": [-5.62, -4.18, -2.07], "axis_of_b_in_HSE06": "-0.01 -0.66 0.75", "quadrupole_coupling_eQVzz/h_MHz": {"HSE06": -5.29, "DD-PBE0": -5.23, "r²SCAN": -5.13, "PBEsol": -4.89}, "η_in_HSE06": 0.44}, {"nucleus": "¹⁷O", "count": 1, "role": "the one with the most spin in HSE06", "place_Å": "1.57 -1.27 2.02", "neighbours": "3 Zr at 2.15 to 2.22 Å and 1 O at 2.42 Å", "spin_on_each_atom": {"HSE06": 0.773, "DD-PBE0": 0.75, "r²SCAN": 0.696, "PBEsol": 0.566}, "spin_in_its_sphere_in_HSE06": {"s": 0.012, "p": 0.642}, "isotropic_a_MHz": {"HSE06": -49.9, "DD-PBE0": -45.1, "r²SCAN": -89.2, "PBEsol": -25.4}, "core's_part_of_a_in_HSE06_MHz": 103, "axial_b_MHz": {"HSE06": -119, "DD-PBE0": -116, "r²SCAN": -109, "PBEsol": -86.4}, "principal_values_in_HSE06_MHz": [-289, 69.9, 69.1], "axis_of_b_in_HSE06": "0.47 -0.60 0.64", "quadrupole_coupling_eQVzz/h_MHz": {"HSE06": -12.7, "DD-PBE0": -12.3, "r²SCAN": -11.1, "PBEsol": -8.11}, "η_in_HSE06": 0.03}, {"nucleus": "¹⁷O", "count": 1, "place_Å": "0.90 0.95 1.31", "from_the_nearest_atom_with_the_most_spin_Å": 2.42, "neighbours": "1 V at 1.85 Å and 3 Zr at 2.32 to 2.89 Å", "spin_on_each_atom": {"HSE06": 0.117, "DD-PBE0": 0.122, "r²SCAN": 0.127, "PBEsol": 0.134}, "spin_in_its_sphere_in_HSE06": {"s": 0.004, "p": 0.103}, "isotropic_a_MHz": {"HSE06": -23.9, "DD-PBE0": -22.5, "r²SCAN": -27.6, "PBEsol": -15.5}, "core's_part_of_a_in_HSE06_MHz": 16.9, "axial_b_MHz": {"HSE06": -19.0, "DD-PBE0": -19.8, "r²SCAN": -20.3, "PBEsol": -20.2}, "principal_values_in_HSE06_MHz": [-61.9, -5.47, -4.39], "axis_of_b_in_HSE06": "-0.33 0.91 -0.26", "quadrupole_coupling_eQVzz/h_MHz": {"HSE06": 2.25, "DD-PBE0": 2.26, "r²SCAN": 2.14, "PBEsol": 2.06}, "η_in_HSE06": 0.55}, {"nucleus": "¹⁷O", "count": 1, "place_Å": "3.18 -3.28 2.46", "from_the_nearest_atom_with_the_most_spin_Å": 2.61, "neighbours": "3 Zr at 2.05 to 2.16 Å", "spin_on_each_atom": {"HSE06": 0.079, "DD-PBE0": 0.087, "r²SCAN": 0.102, "PBEsol": 0.127}, "spin_in_its_sphere_in_HSE06": {"s": 0.002, "p": 0.071}, "isotropic_a_MHz": {"HSE06": -12.4, "DD-PBE0": -11.7, "r²SCAN": -17.0, "PBEsol": -8.86}, "core's_part_of_a_in_HSE06_MHz": 11.5, "axial_b_MHz": {"HSE06": -13.6, "DD-PBE0": -14.7, "r²SCAN": -16.9, "PBEsol": -19.6}, "principal_values_in_HSE06_MHz": [-39.7, 1.46, 1.11], "axis_of_b_in_HSE06": "-0.65 0.76 0.04", "quadrupole_coupling_eQVzz/h_MHz": {"HSE06": -0.72, "DD-PBE0": -0.85, "r²SCAN": -1.15, "PBEsol": -1.55}, "η_in_HSE06": 0.72}, {"nucleus": "¹⁷O", "count": 1, "place_Å": "-0.74 -1.30 0.84", "from_the_nearest_atom_with_the_most_spin_Å": 2.6, "neighbours": "1 V at 1.71 Å and 2 Zr at 2.28 to 2.45 Å", "spin_on_each_atom": {"HSE06": 0.023, "DD-PBE0": 0.023, "r²SCAN": 0.023, "PBEsol": 0.022}, "spin_in_its_sphere_in_HSE06": {"s": 0.001, "p": 0.021}, "isotropic_a_MHz": {"HSE06": -4.73, "DD-PBE0": -4.28, "r²SCAN": -4.85, "PBEsol": -2.73}, "core's_part_of_a_in_HSE06_MHz": 3.5, "axial_b_MHz": {"HSE06": -4.26, "DD-PBE0": -4.25, "r²SCAN": -4.29, "PBEsol": -3.91}, "principal_values_in_HSE06_MHz": [-13.3, -0.78, -0.17], "axis_of_b_in_HSE06": "0.96 -0.11 0.25", "quadrupole_coupling_eQVzz/h_MHz": {"HSE06": -1.82, "DD-PBE0": -1.71, "r²SCAN": -1.53, "PBEsol": -1.21}, "η_in_HSE06": 0.48}, {"nucleus": "⁹¹Zr", "count": 1, "place_Å": "2.06 0.43 3.26", "from_the_nearest_atom_with_the_most_spin_Å": 2.15, "neighbours": "7 O at 2.01 to 2.32 Å", "spin_on_each_atom": {"HSE06": -0.013, "DD-PBE0": -0.013, "r²SCAN": -0.013, "PBEsol": -0.01}, "spin_in_its_sphere_in_HSE06": {"s": -0.002, "p": -0.001, "d": -0.01}, "isotropic_a_MHz": {"HSE06": 12.0, "DD-PBE0": 10.9, "r²SCAN": 10.4, "PBEsol": 8.82}, "axial_b_MHz": {"HSE06": 0.51, "DD-PBE0": 0.47, "r²SCAN": 0.5, "PBEsol": 0.41}, "principal_values_in_HSE06_MHz": [13.0, 12.0, 11.0], "quadrupole_coupling_eQVzz/h_MHz": {"HSE06": -25.8, "DD-PBE0": -25.9, "r²SCAN": -25.8, "PBEsol": -26.7}, "η_in_HSE06": 0.83}, {"nucleus": "¹⁷O", "count": 1, "place_Å": "0.89 -1.14 4.47", "from_the_nearest_atom_with_the_most_spin_Å": 2.54, "neighbours": "4 Zr at 2.15 to 2.30 Å", "spin_on_each_atom": {"HSE06": 0.018, "DD-PBE0": 0.019, "r²SCAN": 0.023, "PBEsol": 0.027}, "spin_in_its_sphere_in_HSE06": {"s": 0.001, "p": 0.017}, "isotropic_a_MHz": {"HSE06": -4.69, "DD-PBE0": -4.54, "r²SCAN": -5.6, "PBEsol": -3.91}, "core's_part_of_a_in_HSE06_MHz": 2.74, "axial_b_MHz": {"HSE06": -3.64, "DD-PBE0": -3.79, "r²SCAN": -4.32, "PBEsol": -4.65}, "principal_values_in_HSE06_MHz": [-12.0, -1.09, -1.01], "axis_of_b_in_HSE06": "-0.51 0.31 0.80", "quadrupole_coupling_eQVzz/h_MHz": {"HSE06": -0.74, "DD-PBE0": -0.74, "r²SCAN": -0.76, "PBEsol": -0.74}, "η_in_HSE06": 0.86}, {"nucleus": "⁹¹Zr", "count": 1, "place_Å": "2.46 -2.64 0.52", "from_the_nearest_atom_with_the_most_spin_Å": 2.22, "neighbours": "7 O at 2.03 to 2.23 Å", "spin_on_each_atom": {"HSE06": -0.011, "DD-PBE0": -0.011, "r²SCAN": -0.011, "PBEsol": -0.009}, "spin_in_its_sphere_in_HSE06": {"s": -0.002, "p": -0.001, "d": -0.008}, "isotropic_a_MHz": {"HSE06": 9.84, "DD-PBE0": 8.59, "r²SCAN": 8.56, "PBEsol": 7.22}, "axial_b_MHz": {"HSE06": -0.48, "DD-PBE0": -0.46, "r²SCAN": -0.5, "PBEsol": -0.4}, "principal_values_in_HSE06_MHz": [10.8, 9.87, 8.89], "quadrupole_coupling_eQVzz/h_MHz": {"HSE06": -35.2, "DD-PBE0": -35.3, "r²SCAN": -35.5, "PBEsol": -35.6}, "η_in_HSE06": 0.11}], "agreement_between_methods": {"about": "Each is against HSE06. The overlap is 1 − Σ|s − s′|/Σ(|s| + |s′|) over all atoms, and is 1 where their spins are the same. The counts and the mean are over the shells above that have a principal value of 5 MHz or more in HSE06, and the mean is of the changes' sizes, in the principal value whose axis lies nearest to that of HSE06's largest. DD-PBE0 has nearly HSE06's share of exact exchange in this host, so their agreement is little test.", "DD-PBE0": {"overlap_of_the_atoms'_spins": 0.98, "shells_with_the_same_sign_of_a": "8 of 8", "same_strongest_shell": true, "mean_change_in_the_largest_principal_value_percent": 5}, "r²SCAN": {"overlap_of_the_atoms'_spins": 0.93, "shells_with_the_same_sign_of_a": "8 of 8", "same_strongest_shell": true, "mean_change_in_the_largest_principal_value_percent": 12}, "PBEsol": {"overlap_of_the_atoms'_spins": 0.81, "shells_with_the_same_sign_of_a": "8 of 8", "same_strongest_shell": true, "mean_change_in_the_largest_principal_value_percent": 24}}, "host_crystal": {"space_group": "P2_1/c", "primitive_cell_Å": ["5.1534 0.0000 -0.0098", "0.0000 5.2249 0.0000", "-0.8617 0.0000 5.2606"], "supercell_matrix": [[-1, -2, -1], [1, -2, 1], [-2, 1, 1]], "nearest_image_Å": 12.5}, "run_times": ["a rough start in PBEsol or PBEsol+U, an HSE06 relaxation, and the couplings in HSE06 and then in the three other methods, in VASP (144 atoms): 44,734 s on 16 vCPUs (AMD EPYC)."]}